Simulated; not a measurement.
{"formula": "BaAg2Au", "space_group": "R3m", "property": "relaxed structure and formation energy", "method": {"name": "r²SCAN", "program": "dft", "known_error": "On alloys and other crystals with few anions or none in our tests, it missed measured formation enthalpies by 0.05 eV per atom and volumes by 1.5% on average. Its competing phases and elements may have used any of our builds. Put on one zero, their energies agreed within 0.13 meV per atom in nine of ten, but about one magnetic run in fifty ended in another state."}, "notes": ["A learned potential took the relaxation's first steps, and DFT finished it. No distortion of lower symmetry was looked for, except any that an order of spins or orbitals brings, so the crystal may be unstable against one.", "The values with spin–orbit coupling rest on a further run, with no atom moved. All the others leave it out.", "The hull is built from a list of measured and predicted phases of these elements, in the same method. Most of those were relaxed by a learned potential and then loosely by DFT, which in a few left the potential's cell as it was.", "In our tests the cohesive energies of 22 transition metals missed by 0.4 eV per atom on average, and a compound carries its elements' errors in proportion.", "The states at the Fermi level are averaged over about 0.1 eV.", "A label such as Ag1 counts that element's sites, in the structure's order.", "The formation energy is relative to bcc Ba, fcc Ag and fcc Au.", "Our list of phases has no other structure of this formula, so none was compared."], "structure": {"cell": {"a": 4.753, "c": 16.477}, "sites": [["Ba", "3a", 0, 0, 0], ["Ag", "3a", 0, 0, 0.1998], ["Ag", "3a", 0, 0, 0.5013], ["Au", "3a", 0, 0, 0.7955]], "relaxed_in": "r²SCAN", "before_relaxation": {"source": "a calculated one from the Alexandria database", "space_group": "R3m", "cell": {"a": 4.821, "c": 16.464}, "sites": [["Ba", "3a", 0, 0, 0], ["Ag", "3a", 0, 0, 0.2013], ["Ag", "3a", 0, 0, 0.5007], ["Au", "3a", 0, 0, 0.7948]]}}, "values": {"formation_energy_eV_per_atom": -0.385, "energy_above_hull_meV_per_atom": 51, "cohesive_energy_eV_per_atom": 3.19, "band_gap_eV": 0.0, "states_at_fermi_level_per_eV_per_atom": 0.28, "unenhanced_sommerfeld_coefficient_mJ_per_K2_per_mol_of_atoms": 0.66, "density_g_per_cm3": 8.5, "volume_Å3_per_atom": 26.86, "magnetic_order": "none", "formation_energy_with_spin_orbit_eV_per_atom": -0.38, "band_gap_with_spin_orbit_eV": 0.0, "states_at_fermi_level_with_spin_orbit_per_eV_per_atom": 0.3, "dimensions_of_bonding": 3, "is_polar": true, "nearest_neighbours_Å": {"Ag–Ag": 2.79, "Ag–Au": 2.82, "Ba–Ag": 3.29}, "neighbours": {"Ba": "10 Ag at 3.29 to 3.90 Å and 4 Au (1 at 3.37 and 3 at 3.47 Å)", "Ag1": "3 Ag at 2.79 Å, 3 Au at 2.98 Å and 4 Ba (1 at 3.29 and 3 at 3.52 Å)", "Ag2": "3 Ag at 2.79 Å, 3 Au at 2.82 Å and 6 Ba (3 at 3.87 and 3 at 3.90 Å) [distorted icosahedron]", "Au": "6 Ag (3 at 2.82 and 3 at 2.98 Å) and 4 Ba (1 at 3.37 and 3 at 3.47 Å)"}, "lowest_mixture_of_other_formulas": [{"formula": "BaAgAu", "space_group": "P-6m2", "share_of_atoms": 0.545, "formation_energy_eV_per_atom": -0.58, "structure_is_from": "OQMD"}, {"formula": "BaAg13", "space_group": "Fm-3c", "share_of_atoms": 0.318, "formation_energy_eV_per_atom": -0.075, "structure_is_by_analogy": true}, {"formula": "Ba2AgAu3", "space_group": "Fmmm", "share_of_atoms": 0.136, "formation_energy_eV_per_atom": -0.703, "structure_is_from": "Alexandria"}], "energy_above_that_mixture_meV_per_atom": 51}, "notes_on_the_results": {"notes": ["No lower state came from starting with parallel spins."]}, "run_times": {"relaxation_and_ground_state": ["The learned potential PET-MAD, first guess at the structure, which DFT may not use (4 atoms): 11 s on 4 vCPUs (Intel Xeon).", "r²SCAN single point, 4 runs (4 atoms): from 8 s (320 k-points, light settings) to 13 s (320 k-points, spin-polarised, light settings) on 4 vCPUs (AMD EPYC), summing to 43 s.", "r²SCAN relaxation (4 atoms, 432 k-points, 4 steps): 14 s on 4 vCPUs (AMD EPYC).", "r²SCAN relaxation (4 atoms, 1,960 k-points, 5 steps): 15 s on 16 vCPUs (AMD EPYC).", "r²SCAN single point with band energies (4 atoms, 448 k-points, bands at 196 k-points): 22 s on 4 vCPUs (AMD EPYC).", "r²SCAN single point with density of states (4 atoms, 1,600 k-points): 27 s on 4 vCPUs (AMD EPYC).", "r²SCAN+SOC single point with density of states (4 atoms, 1,600 k-points): 29 s on 16 vCPUs (AMD EPYC).", "Together these used 20 vCPU-minutes."]}}